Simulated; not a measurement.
{"formula": "Zr3Cu4Si4", "space_group": "Immm", "property": "Raman spectrum", "method": {"name": "harmonic modes at Γ, from force constants by perturbation theory in r²SCAN", "program": "The DFT code, with our own scripts for the modes and their symmetries", "known_error": "In our tests on 8 metals, half of 23 measured Raman lines were met within 2.1%, but three were 13 to 15% off."}, "notes": ["Only a few kinds of bond are examined in naming a mode's motion, so it may also stretch others.", "The lines' areas aren't calculated.", "The k-points can move a metal's low modes far: in our tests a denser mesh raised one by half in one metal, and made a large imaginary one real in another."], "caution": "Some of these results are doubtful; see the notes after them.", "values": {"lines_allowed_by_symmetry": 15, "strongest_line_cm-1": null, "strongest_line_percent_of_area": null, "strongest_line_efficiency_1e-9_per_cm_per_sr": null, "total_efficiency_1e-9_per_cm_per_sr": null, "lines": [{"frequency_cm-1": 58, "symmetry": "B3g", "kinetic_energy_and_motion": "Cu 51%, Zr 41%"}, {"frequency_cm-1": 105, "symmetry": "B2g", "kinetic_energy_and_motion": "Cu 86%"}, {"frequency_cm-1": 127, "symmetry": "B3g", "kinetic_energy_and_motion": "Cu 55%, Zr 36%"}, {"frequency_cm-1": 145, "symmetry": "Ag", "kinetic_energy_and_motion": "Cu 81%, Zr 17%"}, {"frequency_cm-1": 153, "symmetry": "B1g", "kinetic_energy_and_motion": "Cu 100%"}, {"frequency_cm-1": 168, "symmetry": "B3g", "kinetic_energy_and_motion": "Cu 76%, Zr 20%"}, {"frequency_cm-1": 190, "symmetry": "B2g", "kinetic_energy_and_motion": "Zr 95%"}, {"frequency_cm-1": 193, "symmetry": "Ag", "kinetic_energy_and_motion": "Zr 66%, Cu 22%"}, {"frequency_cm-1": 238, "symmetry": "Ag", "kinetic_energy_and_motion": "Cu 83%"}, {"frequency_cm-1": 299, "symmetry": "B1g", "kinetic_energy_and_motion": "Si 100%"}, {"frequency_cm-1": 308, "symmetry": "B3g", "kinetic_energy_and_motion": "Si 90%; stretches Cu–Si"}, {"frequency_cm-1": 317, "symmetry": "Ag", "kinetic_energy_and_motion": "Si 82%; stretches Cu–Si"}, {"frequency_cm-1": 378, "symmetry": "B3g", "kinetic_energy_and_motion": "Si 90%; stretches Cu–Si"}, {"frequency_cm-1": 389, "symmetry": "B2g", "kinetic_energy_and_motion": "Si 87%; stretches Cu–Si"}, {"frequency_cm-1": 395, "symmetry": "Ag", "kinetic_energy_and_motion": "Si 98%; stretches Si–Si"}], "optical_modes_by_where_symmetry_allows_them": {"Raman": "5Ag + 2B1g + 3B2g + 5B3g", "infrared": "5B1u + 5B2u + 4B3u", "neither Raman nor infrared": "Au"}}, "structure": {"cell": {"a": 3.929, "b": 6.366, "c": 13.064}, "sites": [["Zr", "2a", 0, 0, 0], ["Zr", "4j", 0.5, 0, 0.3747], ["Cu", "8l", 0, 0.3082, 0.3305], ["Si", "4h", 0, 0.1907, 0.5], ["Si", "4i", 0, 0, 0.2155]], "relaxed_in": "r²SCAN", "starting_structure": "a calculated one from the Materials Project"}, "ground_state": {"method": "r²SCAN", "program": "dft", "energy_above_hull_meV_per_atom": 0, "magnetic_order": "none"}, "notes_on_the_results": {"notes": ["In r²SCAN the crystal has no gap, so any laser would be in resonance.", "A separate calculation of its harmonic spectrum, by frozen waves, found no imaginary mode at its own wavevectors."]}, "run_times": {"this_property": ["r²SCAN DFPT Γ-point phonons with their ground state (11 atoms, 512 k-points): 27 min on 16 vCPUs (AMD EPYC)."]}}